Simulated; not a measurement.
{"formula": "Hg2Tl2Te", "space_group": "R-3m", "property": "relaxed structure and formation energy", "method": {"name": "r²SCAN+rVV10", "program": "our DFT code"}, "notes": ["The values with spin–orbit coupling rest on a further run, with no atom moved. All the others leave it out. In our tests on six compounds, our DFT code and VASP differed by 0.01 eV per atom on average in the coupling's effect on the formation energy.", "The hull is built from a list of measured and predicted phases of these elements, in the same method. Most of those were relaxed by a learned potential and then loosely by DFT, which in a few left the potential's cell as it was.", "Without spin–orbit coupling, which lowers free atoms of Tl, Pb, Bi and Po, the cohesive energy is too high.", "The states at the Fermi level are averaged over about 0.1 eV.", "The formation energy is relative to solid Hg, hcp Tl and trigonal Te.", "Our list of phases has no other structure of this formula, so none was compared."], "structure": {"cell": {"a": 5.086, "c": 20.451}, "sites": [["Hg", "6c", 0, 0, 0.1897], ["Tl", "6c", 0, 0, 0.4044], ["Te", "3a", 0, 0, 0]], "relaxed_in": "r²SCAN+rVV10", "before_relaxation": {"source": "a calculated one from the Alexandria database", "space_group": "R-3m", "cell": {"a": 5.212, "c": 21.269}, "sites": [["Hg", "6c", 0, 0, 0.1927], ["Tl", "6c", 0, 0, 0.4004], ["Te", "3a", 0, 0, 0]]}}, "values": {"formation_energy_eV_per_atom": -0.188, "energy_above_hull_meV_per_atom": 18, "cohesive_energy_eV_per_atom": 1.93, "band_gap_eV": 0.0, "states_at_fermi_level_per_eV_per_atom": 0.05, "unenhanced_sommerfeld_coefficient_mJ_per_K2_per_mol_of_atoms": 0.13, "density_g_per_cm3": 10.19, "volume_Å3_per_atom": 30.54, "magnetic_order": "none", "formation_energy_with_spin_orbit_eV_per_atom": -0.139, "band_gap_with_spin_orbit_eV": 0.0, "states_at_fermi_level_with_spin_orbit_per_eV_per_atom": 0.07, "dimensions_of_bonding": 3, "is_polar": false, "nearest_neighbours_Å": {"Hg–Hg": 3.08, "Tl–Te": 3.28}, "neighbours": {"Hg": "3 Hg at 3.08 Å and 3 Tl at 3.29 Å", "Tl": "3 Te at 3.28 Å and 3 Hg at 3.29 Å", "Te": "6 Tl at 3.28 Å [TeTl₆ octahedron, angles 78 to 102°]"}, "shortest_distances_of_other_pairs_Å": {"Tl–Tl": 3.91}, "lowest_mixture_of_other_formulas": [{"formula": "Tl2Te", "space_group": "C2/c", "share_of_atoms": 0.6, "formation_energy_eV_per_atom": -0.342, "structure_is_from": "the Materials Project"}, {"formula": "Hg", "share_of_atoms": 0.4}], "energy_above_that_mixture_meV_per_atom": 18}, "notes_on_the_results": {"notes": ["DFT reaches this structure both by itself and after a learned potential has taken the relaxation's first steps. No distortion of lower symmetry was looked for, except any that an order of spins or orbitals brings, so the crystal may be unstable against one.", "Through its 3 Te, Tl shares edges with 3 Tl, and corners with 9 Tl (Tl–Te–Tl 102 to 180°). That count leaves out Hg.", "The relaxed crystal is itself among the listed phases, one from Alexandria.", "No lower state came from starting with parallel spins.", "It has no gap, as the valence and conduction bands overlap, by at least 0.35 eV.", "With spin–orbit coupling it has no gap, as the valence and conduction bands overlap by at least 0.46 eV. Without it there is none, as they overlap by at least 0.35 eV. The two overlaps come from different k-points, so a change in them needn't all be the coupling's."], "on_the_method": {"known_error": "On compounds with a large volume per atom in our tests, it missed measured formation enthalpies by 0.06 eV per atom and volumes by 1.7% on average. Its competing phases and elements may have used any of our builds. Put on one zero, their energies agreed within 0.13 meV per atom in nine of ten, but about one magnetic run in fifty ended in another state."}}, "run_times": {"relaxation_and_ground_state": ["The learned potential PET-MAD, first guess at the structure, which DFT may not use (5 atoms): 12 s on 4 vCPUs (AMD EPYC).", "Our DFT code, r²SCAN+rVV10 single point, 6 runs (5 atoms): from 8 s (196 k-points, light settings) to 12 s (196 k-points, spin-polarised, light settings) on 4 vCPUs (Intel Xeon), summing to 62 s.", "Our DFT code, r²SCAN+rVV10 relaxation, 3 runs (5 atoms): from 11 s (108 k-points, 4 steps) to 30 s (256 k-points, 9 steps) on 4 vCPUs (Intel Xeon), summing to 53 s.", "Our DFT code, r²SCAN+rVV10 relaxation, 2 runs (5 atoms, 5 steps): 5 s (320 k-points) and 6 s (675 k-points) on 16 vCPUs (AMD EPYC).", "Our DFT code, r²SCAN+rVV10 single point with band energies, 2 runs (5 atoms, 320 k-points): 5 s (bands at 529 k-points) and 9 s (bands at 165 k-points) on 16 vCPUs.", "Our DFT code, r²SCAN+rVV10 single point with band energies (5 atoms, 320 k-points, bands at 19 k-points): 12 s on 4 vCPUs (Intel Xeon).", "Our DFT code, r²SCAN+rVV10 single point with density of states (5 atoms, 196 k-points, 1,568-point k-mesh for the density of states): 15 s on 4 vCPUs (Intel Xeon).", "Our DFT code, r²SCAN+rVV10+SOC single point with density of states (5 atoms, 196 k-points, 1,568-point k-mesh for the density of states): 23 s on 16 vCPUs (AMD EPYC).", "Our DFT code, r²SCAN+rVV10+SOC single point with band energies (5 atoms, 196 k-points, bands at 9 k-points): 8 s on 16 vCPUs (Intel Xeon).", "Together these used 25 vCPU-minutes."]}}